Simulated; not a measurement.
{"formula": "La4N2TeSe2", "space_group": "C2/m", "property": "relaxed structure and formation energy", "method": {"name": "r²SCAN+rVV10", "program": "dft"}, "notes": ["A learned potential took the relaxation's first steps, and DFT finished it. No distortion of lower symmetry was looked for, except any that an order of spins or orbitals brings, so the crystal may be unstable against one.", "The values with spin–orbit coupling rest on a further run, with no atom moved. All the others leave it out.", "The hull is built from a list of measured and predicted phases of these elements, in the same method. Most of those were relaxed by a learned potential and then loosely by DFT, which in a few left the potential's cell as it was.", "A label such as La1 counts that element's sites, in the structure's order.", "Our list of phases has no other structure of this formula, so none was compared.", "The gap in r²SCAN+rVV10 is typically 20 to 30% too narrow, by our tests."], "structure": {"cell": {"a": 16.632, "b": 4.073, "c": 8.637, "beta": 119.39}, "sites": [["La", "4i", 0.2297, 0, 0.3081], ["La", "4i", 0.474, 0, 0.6875], ["N", "4i", 0.3267, 0, 0.6183], ["Te", "2a", 0, 0, 0], ["Se", "4i", 0.117, 0, 0.6704]], "relaxed_in": "r²SCAN+rVV10", "before_relaxation": {"source": "a calculated one from the Alexandria database", "space_group": "C2/m", "cell": {"a": 16.629, "b": 4.091, "c": 8.793, "beta": 119.17}, "sites": [["La", "4i", 0.2309, 0, 0.3131], ["La", "4i", 0.4749, 0, 0.6898], ["N", "4i", 0.3265, 0, 0.6175], ["Te", "2a", 0, 0, 0], ["Se", "4i", 0.1156, 0, 0.6656]]}}, "values": {"formation_energy_eV_per_atom": -1.979, "energy_above_hull_meV_per_atom": 102, "cohesive_energy_eV_per_atom": 5.8, "band_gap_eV": 1.22, "gap_is_direct": false, "least_direct_gap_eV": 1.3, "density_g_per_cm3": 5.66, "volume_Å3_per_atom": 28.32, "magnetic_order": "none", "formation_energy_with_spin_orbit_eV_per_atom": -1.978, "band_gap_with_spin_orbit_eV": 1.18, "least_direct_gap_with_spin_orbit_eV": 1.23, "dimensions_of_bonding": 3, "is_polar": false, "nearest_neighbours_Å": {"La–N": 2.22, "La–Se": 3.19, "La–Te": 3.24}, "neighbours": {"La1": "3 N (1 at 2.35 and 2 at 2.45 Å), 2 Se at 3.20 Å and 1 Te at 3.42 Å", "La2": "1 N at 2.22 Å, 4 Se (2 at 3.19 and 2 at 3.38 Å), 2 Te at 3.24 Å and 2 La at 3.74 and 3.77 Å", "N": "4 La (1 at 2.22, 1 at 2.35 and 2 at 2.45 Å)", "Te": "6 La (4 at 3.24 and 2 at 3.42 Å)", "Se": "6 La (2 at 3.19, 2 at 3.20 and 2 at 3.38 Å)"}, "shortest_distances_of_other_pairs_Å": {"La–La": 3.66}, "lowest_mixture_of_other_formulas": [{"formula": "La4N2Se3", "space_group": "C2/c", "share_of_atoms": 0.667, "formation_energy_eV_per_atom": -2.159, "structure_is_from": "the Materials Project"}, {"formula": "La4N2Te3", "space_group": "Pnma", "share_of_atoms": 0.333, "formation_energy_eV_per_atom": -1.927, "structure_is_from": "the Materials Project"}], "energy_above_that_mixture_meV_per_atom": 102}, "notes_on_the_results": {"notes": ["Through its 3 N, 1 Te and 2 Se, La1 shares a face with 1 La, edges with 7 La, and corners with 7 La (La–Te/Se–La 107 to 180°). Through its 1 N, 2 Te and 4 Se, La2 shares faces with 4 La, edges with 6 La, and corners with 8 La.", "The formation energy is relative to double hcp La, N₂ molecules, trigonal Te and trigonal Se.", "No moments survive from a start with parallel spins.", "The band gap is indirect, from the zone-boundary point k = (1, 0, −0.5) to the zone-boundary point k = (1, 0, 0). The least direct gap lies at Γ. Here k is in the reciprocal axes of the conventional cell."], "on_the_method": {"known_error": "On compounds with a large volume per atom in our tests, it missed measured formation enthalpies by 0.06 eV per atom and volumes by 1.7% on average. Its competing phases and elements may have used any of our builds. Put on one zero, their energies agreed within 0.13 meV per atom in nine of ten, but about one magnetic run in fifty ended in another state."}}, "run_times": {"relaxation_and_ground_state": ["The learned potential PET-MAD, first guess at the structure, which DFT may not use (9 atoms): 11 s on 4 vCPUs (AMD EPYC).", "r²SCAN+rVV10 single point, 2 runs (9 atoms): 9 s (36 k-points) and 16 s (40 k-points, spin-polarised) on 4 vCPUs (AMD EPYC).", "r²SCAN+rVV10 single point (9 atoms, 200 k-points): 12 s on 16 vCPUs (AMD EPYC).", "r²SCAN+rVV10 relaxation (9 atoms, 40 k-points, 7 steps): 12 s on 16 vCPUs (AMD EPYC).", "r²SCAN+rVV10 single point with band energies (9 atoms, 40 k-points, bands at 98 k-points): 11 s on 16 vCPUs (AMD EPYC).", "r²SCAN+rVV10 single point with band energies (9 atoms, 40 k-points, bands at 41 k-points): 19 s on 4 vCPUs (AMD EPYC).", "r²SCAN+rVV10+SOC single point with band energies (9 atoms, 36 k-points, bands at 10 k-points): 12 s on 16 vCPUs (AMD EPYC).", "Together these used 16 vCPU-minutes."]}}